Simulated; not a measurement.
{"formula": "Rb3K3MnBr8", "space_group": "R-3m", "property": "band gap", "method": {"name": "HSE06, without phonons or spin–orbit coupling", "program": "dft"}, "notes": ["The least direct gap is taken within one spin.", "Excitations within a partly filled d shell can absorb light far below this gap.", "Coordinates of k are in the reciprocal axes of the conventional cell.", "The remaining notes are on the crystal's structure and ground state.", "r²SCAN+U+rVV10 can choose the wrong magnetic order, or give one to a crystal that really has none."], "caution": "The crystal's structure or ground state is in some doubt; see the notes after the results.", "values": {"band_gap_eV": 4.57, "gap_type": "indirect, but nearly direct", "valence_top_at": "zone-boundary point k = (0, 0.5, 1)", "conduction_bottom_at": "Γ", "least_direct_gap_eV": 4.59, "least_direct_gap_at": "Γ", "sizes_of_the_largest_moments_within_atomic_spheres_μB": {"Mn": 4.61}}, "structure": {"cell": {"a": 9.217, "c": 23.373}, "sites": [["Rb", "9d", 0.5, 0, 0.5], ["K", "9e", 0.5, 0, 0], ["Mn", "3a", 0, 0, 0], ["Br", "6c", 0, 0, 0.2546], ["Br", "18h", 0.1414, 0.8586, 0.0672]], "relaxed_in": "r²SCAN+U+rVV10 (U = 1.7 eV on Mn)", "starting_structure": "a calculated one from the Alexandria database"}, "ground_state": {"method": "r²SCAN+U+rVV10", "program": "dft", "energy_above_hull_meV_per_atom": 34, "band_gap_eV": 3.87, "magnetic_order": "ferromagnetic", "kind_of_order_is_decided_in_this_method": false}, "notes_on_the_results": {"notes": ["Both edges belong to the majority spin.", "The remaining notes are on the crystal's structure and ground state.", "The magnetic order is undecided, since the lowest states are too close to rank with confidence. The spins lie 9.2 Å or more apart and hardly couple, so they would be paramagnetic at all but the lowest temperatures.", "The gap depends on the order: in r²SCAN+U+rVV10 and on the same k-points, another state, with opposed spins and no net moment, has a gap that is 0.14 eV wider."], "on_the_method": {"known_error": "We have no test on such salts of divalent manganese, and in our tests on ten ionic halides without moments, to which it gave 4 to 6 eV, HSE06 was 1.1 to 2.6 eV narrower than the measured band gap."}}, "run_times": {"this_property": ["HSE06 single point (15 atoms, 2×2×2 k-mesh, spin-polarised): 26 s on 16 vCPUs (Intel Xeon)."]}}